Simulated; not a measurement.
{"formula": "RbFe2Te3", "space_group": "Cmcm", "property": "dielectric response", "method": {"name": "r²SCAN+rVV10 finite displacements for the vibrations and the Born charges, by forces and Berry phases, and PBEsol+U (U = 3.5 eV on Fe) perturbation theory for the electronic permittivity, at 0 K, in its magnetic order and averaged over that order's domains", "program": "dft", "known_error": "In our tests on magnetic insulators, nearly all with a U, PBEsol's electronic permittivity on its own structures was typically 17% above the measured one (17 crystals, whose mean errors ran from 5 to 40%), and in CrN, where it stood in as it does here, both permittivities were about 35% above those of one measured film."}, "notes": ["The indices and the reflectance, at normal incidence, hold well below the gap and above the vibrations, and the polarisability is by Clausius and Mossotti's relation. A single permittivity is a mean over directions, and the single index and the reflectance follow from the mean electronic permittivity. The principal indices are listed lowest first, and the birefringence is their spread.", "Tensors have x along a and y in the plane of a and b, and a Born tensor is that of the atom at its site's listed position, with a row for each direction of the field. An element's sites are numbered in the structure's order.", "The listed frequencies are harmonic, at Γ and transverse, with each degenerate set given once. Stability away from Γ wasn't calculated.", "The values leave out spin–orbit coupling.", "The remaining notes are on the crystal's structure and ground state.", "r²SCAN's large moments can open a gap in a chalcogenide or pnictide of Fe, Co or Ni that is really a metal, as FeSe is, though a real gap may also be over twice as wide.", "r²SCAN+rVV10 can choose the wrong magnetic order, or give one to a crystal that really has none."], "caution": "Some of these results are doubtful; see the notes after them.", "structure": {"cell": {"a": 9.967, "b": 12.558, "c": 6.022}, "sites": [["Rb", "4c", 0, 0.1577, 0.25], ["Fe", "8e", 0.3636, 0, 0], ["Te", "4c", 0, 0.6305, 0.25], ["Te", "8g", 0.2223, 0.881, 0.25]], "relaxed_in": "r²SCAN+rVV10", "starting_structure": "a calculated one from the Materials Project"}, "values": {"static_permittivity": 14.8, "electronic_permittivity": 11.3, "ionic_permittivity": 3.52, "refractive_index": 3.36, "principal_refractive_indices": [2.986, 3.168, 3.861], "birefringence": 0.875, "reflectance_below_the_gap": 0.293, "electronic_polarisability_Å3_per_formula_unit": 34.8, "static_permittivity_tensor": [[13.1, 0, 0], [0, 13.2, 0], [0, 0, 18.0]], "electronic_permittivity_tensor": [[10.0, 0, 0], [0, 8.91, 0], [0, 0, 14.9]], "born_charges_e": [{"site": "Rb", "mean": 1.43, "tensor": [[1.58, 0, 0], [0, 1.4, 0], [0, 0, 1.31]]}, {"site": "Fe", "mean": 1.22, "tensor": [[0.64, 0, 0], [0, 0.61, -0.54], [0, -0.74, 2.42]]}, {"site": "Te1", "mean": -0.71, "tensor": [[0.22, 0, 0], [0, -0.34, 0], [0, 0, -2.02]]}, {"site": "Te2", "mean": -1.58, "tensor": [[-1.54, -1.21, 0], [-0.91, -1.14, 0], [0, 0, -2.07]]}], "infrared_active_frequencies_cm-1": [41, 48, 52, 59, 66, 73, 101, 133, 205, 208, 223, 245, 253], "permittivity_that_each_adds": [1.06, 0.29, 0.5, 0.2, 0.32, 0.17, 0.02, 0.13, 0.62, 0.06, 0.08, 0.01, 0.06], "other_optical_frequencies_cm-1": [21, 39, 56, 56, 62, 62, 68, 80, 80, 89, 96, 128, 151, 191, 196, 215, 220, 228, 249, 256], "highest_polar_longitudinal_frequency_cm-1": 255}, "ground_state": {"method": "r²SCAN+rVV10", "program": "dft", "energy_above_hull_meV_per_atom": 0, "magnetic_order": "antiferromagnetic"}, "notes_on_the_results": {"notes": ["Perturbation theory here doesn't take r²SCAN with spin, so the electronic permittivity is PBEsol+U's, on the same structure. HSE06 gave no electronic permittivity. The response to a field didn't converge with the k-points of our usual mesh, and no finer one was run. So PBEsol stood in for HSE06, with a U of 3.5 eV on Fe. In our tests PBEsol+U's value was 8 to 34% above HSE06's in seven magnets, and 81% in one with a narrow gap, so it doesn't compare well with another crystal's in HSE06.", "Of the 3.52 that the ions add to the mean permittivity, 1.06 comes from the vibration at 41 cm⁻¹ (kinetic energy 52% Rb and 39% Te), 0.62 from that at 205 cm⁻¹ (78% Fe and 22% Te) and 0.50 from that at 52 cm⁻¹ (57% Te and 34% Rb). The polar vibrations' mean frequency, weighted by what each adds and taken over inverse squares, is 55 cm⁻¹.", "The lowest optical vibration's kinetic energy is 90% Te, and the highest one's 78% Fe and 22% Te.", "With so narrow a gap the electronic permittivity can be far off.", "Whether it has a gap depends on its magnetic state, since it is a metal in at least one other that was tried.", "The structure's symmetry forbids piezoelectricity.", "For comparison, the crystal was relaxed again and calculated wholly in PBEsol, with a U of 3.5 eV on Fe, without dispersion forces. Its volume there is the same. Its gap on the k-mesh is then 0.54 eV. That gives a mean electronic permittivity of 11.90 and a static one of 17.1, with the lowest vibration at 18 cm⁻¹. That relaxation, and any run in PBEsol with phonons or Berry phases, count in this record's times, but not in its values.", "A separate calculation in HSE06, on the structure that is given, and free to go on to a finer k-mesh, gave a mean electronic permittivity of 8.02. HSE06 was usually the nearer to measurement in our tests on magnets, so this record's electronic permittivity and indices may be too high by more than its known error says. But with so narrow a gap HSE06's can be far off too."]}, "run_times": {"this_property": ["r²SCAN+rVV10 finite-difference Γ-point phonons with their ground state (24 atoms, 36 k-points, spin-polarised): 16 min on 16 vCPUs (Intel Xeon).", "r²SCAN+rVV10 single point with Berry-phase polarisation, 23 runs (24 atoms, 90 k-points, spin-polarised): 87 s to 6.9 min each on 16 vCPUs, summing to 71 min.", "HSE06 single point (24 atoms, 12 k-points, spin-polarised): 83 s on 16 vCPUs (AMD EPYC).", "HSE06 DFPT permittivity and Born charges with their ground state (24 atoms, 12 k-points, spin-polarised): 5.0 h on 32 vCPUs (Intel Xeon).", "PBEsol+U single point (24 atoms, 12 k-points, spin-polarised): 14 s on 4 vCPUs (AMD EPYC).", "PBEsol+U single point, 3 runs (24 atoms, spin-polarised): from 18 s (64 k-points) to 28 s (48 k-points) on 16 vCPUs, summing to 74 s.", "PBEsol+U single point with band energies, 5 runs (24 atoms, 48 k-points, spin-polarised): from 21 s (bands at 9 k-points) to 2.9 min (bands at 58 k-points) on 16 vCPUs, summing to 6.7 min.", "PBEsol+U DFPT permittivity and Born charges with their ground state (24 atoms, 48 k-points, further k-points of its own for the field's response, spin-polarised): 4.2 min on 16 vCPUs (AMD EPYC).", "PBEsol+U relaxation (24 atoms, 32 k-points, spin-polarised, 5 steps): 41 s on 16 vCPUs (Intel Xeon).", "PBEsol+U DFPT Γ-point phonons, permittivity and Born charges with their ground state (24 atoms, 48 k-points, further k-points of its own for the field's response, spin-polarised): 13 min on 16 vCPUs (AMD EPYC).", "Together these used 192 vCPU-hours."]}}